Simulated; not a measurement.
{"formula": "Cs4InCl5", "space_group": "I4", "property": "refractive index and optical absorption", "method": {"name": "r²SCAN+rVV10 by independent particles, moved to HSE06's gap, without excitons, local fields, phonons or spin–orbit coupling", "program": "dft", "known_error": "In our tests on 54 crystals with direct gaps over 1.2 eV, it missed the refractive index measured below the gap by 3% on average, while Abbe numbers were about a quarter too high, and absorption near the edge was often only half the measured."}, "notes": ["The onsets rest on HSE06's gap, which is too narrow in such halides, and leave out excitons, which lower a real edge and so take back part of that error. In our tests on five, that gap lay from 1.5 eV under the measured edge of absorption to 0.3 above it.", "Coordinates of k are in the reciprocal axes of the conventional cell.", "The remaining notes are on the crystal's structure and ground state.", "The gap of a halide in r²SCAN+rVV10 is typically 25 to 35% too narrow, by our tests."], "caution": "The crystal's structure or ground state is in some doubt; see the notes after the results.", "values": {"refractive_index_at_long_wavelengths": 1.71, "electronic_permittivity": 2.94, "refractive_index_at_589_nm": 1.76, "refractive_index_at_589_nm_by_polarisation": {"across c": 1.75, "along c": 1.76}, "birefringence_at_long_wavelengths": 0.007, "birefringence_at_589_nm": 0.01, "abbe_number": 23, "onset_of_direct_absorption_at_1_per_μm_eV": 4.43, "onset_above_band_gap_eV": 0.04, "onset_of_direct_absorption_at_10_per_μm_eV": 4.43, "direct_absorption_at_589_nm_per_μm": 0, "efficiency_of_an_ideal_solar_cell_0.5_μm_thick_by_direct_absorption_percent": 0.0}, "structure": {"cell": {"a": 10.57, "c": 6.903}, "sites": [["Cs", "8c", 0.0941, 0.2912, 0], ["In", "2a", 0, 0, 0.5515], ["Cl", "2a", 0, 0, 0.1663], ["Cl", "8c", 0.0913, 0.2866, 0.5008]], "relaxed_in": "r²SCAN+rVV10", "starting_structure": "a calculated one from the Alexandria database"}, "ground_state": {"method": "r²SCAN+rVV10", "program": "dft", "energy_above_hull_meV_per_atom": 63, "magnetic_order": "none"}, "notes_on_the_results": {"notes": ["Every transition is moved up by 0.50 eV, which makes the least direct gap 4.43 eV, as in HSE06. The band gap in HSE06 is 4.38 eV, and without phonons nothing is absorbed between the two.", "The transition across r²SCAN+rVV10's least direct gap, at a point near k = (0.25, 0, 0.5), is allowed: its Kane energy 2|p|²/m is 2.83 eV, as a mean over polarisations (0.13 across c and 8.2 along c).", "Up to 11 eV, the mean ε₂, smoothed by 0.1 eV, has peaks of 3.6 at 4.9 eV, 3.0 at 6.6 eV and 2.8 at 10.1 eV.", "The remaining notes are on the crystal's structure and ground state.", "The crystal's relaxation moved far from the starting structure."]}, "run_times": {"this_property": ["HSE06 single point with band energies (10 atoms, 3×3×3 k-mesh, bands at 6 k-points): 16 s on 16 vCPUs (AMD EPYC).", "r²SCAN+rVV10 single point with independent-particle optics (10 atoms, 45 k-points, 107 bands, k·p interpolation between the k-points): 83 s on 4 vCPUs (Intel Xeon).", "r²SCAN+rVV10 single point with independent-particle optics (10 atoms, 45 k-points, 1 k-point for the optics, 30 empty bands): 99 s on 4 vCPUs (Intel Xeon).", "Together these used 16 vCPU-minutes."]}}